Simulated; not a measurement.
{"formula": "Ac2UAs2N2", "space_group": "C2/m", "property": "effective masses", "method": {"name": "r²SCAN without spin–orbit coupling or phonons, as the bare bands' conductivity masses, averaged over each edge's carriers at 300 K", "program": "The DFT code and BoltzTraP2 26.3.1", "known_error": "We have no test on f bands, whose masses depend strongly on the functional."}, "notes": ["A carrier's mass is the harmonic mean over directions.", "The distance to the next band is the least at one k-point, among the states within 0.1 eV of the edge.", "In reality an actinide's 5f bands are much changed by spin–orbit coupling and by correlation, which are left out, so the figures for any edge that is made of them are only a rough guide.", "Coordinates of k are in the reciprocal axes of the conventional cell.", "The remaining notes are on the crystal's structure and ground state.", "In our tests against measurement, r²SCAN bound U₂N₃ too strongly, by 0.12 to 0.15 eV per atom, though it had UN's formation energy right."], "caution": "Some of these results are doubtful; see the notes after them.", "values": {"electron_mass_mₑ": 1.6, "electron_masses_by_direction_mₑ": {"at 10° from the normal to the bc plane": 0.93, "along b": 2.2, "at 10° from c": 2.7}, "electron_density_of_states_mass_mₑ": 1.6, "effective_density_of_conduction_states_at_300_K_per_cm3": 5e+19, "conduction_bottom_at": "zone-boundary point k = (0, 0, 0.5)", "distance_to_the_next_conduction_band_eV": 0.27, "hole_mass_mₑ": 1.8, "hole_masses_by_direction_mₑ": {"at 8° from c": 0.78, "along b": 4.6, "at 8° from the normal to the bc plane": 5.0}, "hole_density_of_states_mass_mₑ": 4.9, "effective_density_of_valence_states_at_300_K_per_cm3": 2.7e+20, "valence_top_at": "near k = (1, 0.36, 0)", "distance_to_the_next_valence_band_eV": 0.52}, "structure": {"cell": {"a": 12.183, "b": 4.202, "c": 7.384, "beta": 120.47}, "sites": [["Ac", "4i", 0.1883, 0, 0.7208], ["U", "2a", 0, 0, 0], ["As", "4i", 0.4465, 0, 0.6911], ["N", "4i", 0.1752, 0, 0.0753]], "relaxed_in": "r²SCAN", "starting_structure": "a calculated one from the Alexandria database"}, "ground_state": {"method": "r²SCAN", "program": "dft", "energy_above_hull_meV_per_atom": 12, "magnetic_order": "none"}, "notes_on_the_results": {"notes": ["HSE06 puts the valence top near k = (0, 0.22, 0), so the holes' masses may differ from these.", "The remaining notes are on the crystal's structure and ground state.", "At its size, the gap in r²SCAN is typically 20 to 40% too narrow, by our tests, and can be under half the real one."]}, "run_times": {"this_property": ["r²SCAN single point with band energies, 2 runs (7 atoms, 144 k-points): 18 s (bands at 1 k-point) and 27 s (bands at 94 k-points) on 4 vCPUs (Intel Xeon).", "r²SCAN single point with band energies, 4 runs (7 atoms, 144 k-points): from 13 s (bands at 268 k-points) to 23 s (bands at 320 k-points) on 16 vCPUs (Intel Xeon), summing to 75 s.", "BoltzTraP2, band interpolation and Boltzmann transport (7 atoms, 6 bands, 624 irreducible k-points): 10 s on 4 vCPUs (AMD EPYC).", "Together these used 24 vCPU-minutes."]}}